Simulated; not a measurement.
{"formula": "Nb3MnIr4", "space_group": "Pmma", "property": "relaxed structure and formation energy", "method": {"name": "r²SCAN", "program": "dft", "known_error": "On magnetic metals in our tests, it missed measured formation enthalpies by 0.08 eV per atom and volumes by 2% on average. Its competing phases and elements may have used any of our builds. Put on one zero, their energies agreed within 0.13 meV per atom in nine of ten, but about one magnetic run in fifty ended in another state."}, "notes": ["A learned potential took the relaxation's first steps, and DFT finished it. No distortion of lower symmetry was looked for, except any that an order of spins or orbitals brings, so the crystal may be unstable against one.", "The values with spin–orbit coupling rest on a further run, with no atom moved and the spins started along c. All the others leave it out.", "The hull is built from a list of measured and predicted phases of these elements, in the same method. Most of those were relaxed by a learned potential and then loosely by DFT, which in a few left the potential's cell as it was.", "In our tests the cohesive energies of 22 transition metals missed by 0.4 eV per atom on average, and a compound carries its elements' errors in proportion.", "The states at the Fermi level are averaged over about 0.1 eV.", "A label such as Nb1 counts that element's sites, in the structure's order.", "The formation energy is relative to bcc Nb, antiferromagnetic δ-Mn (lower in r²SCAN than its usual form) and fcc Ir.", "Our list of phases has no other structure of this formula, so none was compared.", "r²SCAN can give a metal moments that are too large, or that the real one lacks, and can choose the wrong order."], "values": {"formation_energy_eV_per_atom": -0.538, "energy_above_hull_meV_per_atom": 30, "cohesive_energy_eV_per_atom": 6.92, "band_gap_eV": 0.0, "states_at_fermi_level_per_eV_per_atom": 0.63, "unenhanced_sommerfeld_coefficient_mJ_per_K2_per_mol_of_atoms": 1.49, "density_g_per_cm3": 14.84, "volume_Å3_per_atom": 15.42, "magnetic_order": "antiferromagnetic", "kind_of_order_is_decided_in_this_method": true, "net_moment_μB_per_formula_unit": 0.0, "formation_energy_with_spin_orbit_eV_per_atom": -0.536, "band_gap_with_spin_orbit_eV": 0.0, "states_at_fermi_level_with_spin_orbit_per_eV_per_atom": 0.66, "dimensions_of_bonding": 3, "is_polar": false, "nearest_neighbours_Å": {"Nb–Ir": 2.71, "Mn–Ir": 2.73}, "neighbours": {"Nb1": "8 Ir (4 at 2.77 and 4 at 2.80 Å), 2 Mn at 2.85 Å and 2 Nb at 2.90 Å [cuboctahedron]", "Nb2": "8 Ir (4 at 2.75, 2 at 2.76 and 2 at 2.86 Å) and 4 Nb (2 at 2.85 and 2 at 2.90 Å) [anticuboctahedron]", "Nb3": "8 Ir (2 at 2.71, 4 at 2.75 and 2 at 2.81 Å), 2 Mn at 2.83 Å and 2 Nb at 2.85 Å [anticuboctahedron]", "Mn": "8 Ir (4 at 2.73 and 4 at 2.77 Å) and 4 Nb (2 at 2.83 and 2 at 2.85 Å) [cuboctahedron]", "Ir1": "6 Nb (4 at 2.75 and 2 at 2.80 Å), 2 Mn at 2.77 Å and 4 Ir (1 at 2.80, 2 at 2.86 and 1 at 2.90 Å) [cuboctahedron]", "Ir2": "6 Nb at 2.71 to 2.86 Å, 2 Mn at 2.73 Å and 4 Ir (1 at 2.75, 2 at 2.86 and 1 at 2.94 Å) [anticuboctahedron]"}, "lowest_mixture_of_other_formulas": [{"formula": "NbIr", "space_group": "Cmcm", "share_of_atoms": 0.667, "formation_energy_eV_per_atom": -0.59}, {"formula": "Mn3Ir", "space_group": "Pm-3m", "share_of_atoms": 0.167, "formation_energy_eV_per_atom": -0.363, "structure_is_by_analogy": true}, {"formula": "NbIr3", "space_group": "P6_3/mmc", "share_of_atoms": 0.167, "formation_energy_eV_per_atom": -0.687, "structure_is_by_analogy": true}], "energy_above_that_mixture_meV_per_atom": 30}, "structure": {"cell": {"a": 9.056, "b": 5.692, "c": 4.785}, "sites": [["Nb", "2a", 0, 0, 0], ["Nb", "2e", 0.25, 0, 0.3778], ["Nb", "2f", 0.25, 0.5, 0.3545], ["Mn", "2b", 0, 0.5, 0], ["Ir", "4h", 0, 0.2545, 0.5], ["Ir", "4k", 0.25, 0.2581, 0.8654]], "relaxed_in": "r²SCAN", "before_relaxation": {"source": "a calculated one from the Alexandria database", "space_group": "Pmma", "cell": {"a": 9.028, "b": 5.701, "c": 4.845}, "sites": [["Nb", "2a", 0, 0, 0], ["Nb", "2e", 0.25, 0, 0.372], ["Nb", "2f", 0.25, 0.5, 0.3395], ["Mn", "2b", 0, 0.5, 0], ["Ir", "4h", 0, 0.2559, 0.5], ["Ir", "4k", 0.25, 0.26, 0.857]]}}, "notes_on_the_results": {"notes": ["The NbIr₃ in the mixture lies 9 meV per atom below a measured form, which is in space group Pm-3m (COD 1538111)."]}, "run_times": {"relaxation_and_ground_state": ["The learned potential PET-OMat, first guess at the structure, which DFT may not use (16 atoms): 11 s on 4 vCPUs (Intel Xeon).", "r²SCAN single point, 2 runs (16 atoms, spin-polarised): 29 s (36 k-points) and 42 s (120 k-points, light settings) on 4 vCPUs (Intel Xeon).", "r²SCAN single point, 17 runs (spin-polarised): from 10 s (16 atoms, 150 k-points, light settings) to 88 s (32 atoms, 180 k-points) on 16 vCPUs (Intel Xeon), summing to 11 min.", "r²SCAN relaxation, 3 runs (spin-polarised): from 40 s (16 atoms, 150 k-points, 6 steps) to 89 s (32 atoms, 90 k-points, 5 steps) on 16 vCPUs (Intel Xeon), summing to 3.6 min.", "r²SCAN single point with band energies (32 atoms, 180 k-points, bands at 111 k-points, spin-polarised): 2.4 min on 16 vCPUs (Intel Xeon).", "r²SCAN single point with density of states (32 atoms, 54 k-points, 432-point k-mesh for the density of states, spin-polarised): 1.9 min on 16 vCPUs (Intel Xeon).", "r²SCAN+SOC single point with density of states (32 atoms, 54 k-points, 432-point k-mesh for the density of states): 6.9 min on 16 vCPUs (Intel Xeon).", "Together these used 7.1 vCPU-hours."]}}